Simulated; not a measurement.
{"formula": "ScAg2Zn9", "space_group": "R-3m", "property": "orbital make-up of the electronic states", "method": {"name": "r²SCAN, with Löwdin's projections of the states", "program": "our DFT code", "known_error": "In our tests on 61 crystals, our DFT code and VASP agreed within 0.05 eV on a centre and 1 point on a share nine times in ten, but another choice of orbitals often changes a share by 10 to 60% of itself, and typically moves a centre by 0.1 eV, or by 0.3 for an early metal's d and 0.7 for a metal's p."}, "notes": ["Our DFT code projects the states on free atoms' orbitals, made orthogonal by Löwdin's method, and our own script averages over energy, so counts and shares are approximate.", "A shell's centre is the mean energy of the middle 80% of its filled states, over all its element's atoms, and its marks are the means around their 10% and 90% points. Its count includes its share of the bonds, so a formally empty shell has one too.", "In our tests against measurement (in arXiv:1505.05245 and arXiv:2007.11150), r²SCAN put the d states of Zn and Cd 1.6 to 3.2 eV too high.", "Energies are from the Fermi level, and states are counted down to −12 eV, or −17 for Sc 3d and Zn 3d. A shell may have gaps between its marks, so its centre is a mean and needn't be a level. Weight in a distant band can pull a mark far out, and the centre too.", "Densities of states are of both spins, and are converged to about 5%, except beside narrow peaks and in dips. Those at the Fermi level are averaged over about 0.1 eV, so beside a steep edge they take in its tail.", "The d shell of Sc is wide enough to take in part of the neighbours' states, so its weight in the filled states and at the Fermi level can be too high."], "caution": "Some of these results are doubtful; see the notes after them.", "structure": {"cell": {"a": 5.08, "c": 24.614}, "sites": [["Sc", "3a", 0, 0, 0], ["Ag", "6c", 0, 0, 0.138], ["Zn", "3b", 0, 0, 0.5], ["Zn", "6c", 0, 0, 0.3333], ["Zn", "18h", 0.1645, 0.8355, 0.2481]], "relaxed_in": "r²SCAN", "starting_structure": "a calculated one from the Alexandria database"}, "values": {"filled_shells": {"Sc 3d": {"electrons_per_atom": 2.3, "centre_eV": -1.95, "lower_mark_eV": -6.3, "upper_mark_eV": -0.3}, "Ag 4d": {"electrons_per_atom": 9.9, "centre_eV": -5.06, "lower_mark_eV": -6.1, "upper_mark_eV": -4.2}, "Zn 3d": {"electrons_per_atom": 10.0, "centre_eV": -8.03, "lower_mark_eV": -8.7, "upper_mark_eV": -7.4}}, "states_at_the_fermi_level_per_eV_per_atom": 0.22, "mean_states_per_eV_per_atom_in_ranges_from_the_fermi_level": {"−1.5 to 0 eV": 0.3, "−0.3 to 0 eV": 0.22, "0 to 0.3 eV": 0.28, "0 to 1.5 eV": 0.36}, "shares_at_the_fermi_level_percent": {"Sc 3d": 35, "Ag 4d": 3, "Zn 3d": 2, "the rest": 60}, "states_at_the_fermi_level_per_eV_per_atom_of_its_element": {"Sc 3d": 0.91, "Ag 4d": 0.037, "Zn 3d": 0.006}}, "ground_state": {"method": "r²SCAN", "program": "our DFT code", "energy_above_hull_meV_per_atom": 25, "magnetic_order": "none"}, "notes_on_the_results": {"notes": ["Within 1.5 eV of the Fermi level the density of states, per eV and atom and averaged over about 0.1 eV, is highest (0.54) at +0.75 eV. Within 1.5 eV of the Fermi level it is lowest (0.20) at −0.55 eV.", "The rest of the states lies in shells that aren't named, such as most elements' outer s, or in no orbital, as between the atoms. At the Fermi level it is so large that the named shells are a poor description. Most metals' empty p shells aren't projected on, so their neighbours' counts and shares take in part of that weight."]}, "run_times": {"this_property": ["Our DFT code, r²SCAN single point with density of states (12 atoms, 8×8×8 k-mesh, 15×15×15 k-mesh for the density of states): 31 s on 16 vCPUs (AMD EPYC)."]}}